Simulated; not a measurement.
{"series": "Mo((CH3)3CN)2(N(CH3)2)*, on the clean faces of conductors", "what_changes": "the face", "about": "These values are gathered from the members' own records, and the series may have further members that aren't given here. A pair of members is compared in the methods that have both. The methods disagree on it if two put it in opposite orders, each by more than any stated margin, and it's otherwise too close to tell if one is within that margin. Signs are counted likewise. A percentage is null where the mean size is within the margin. Agreement between methods doesn't show that they're right.", "quantities": [{"quantity": "the energy of Mo(solid) + 10 CH4(g) + 3 NH3(g) → Mo((CH3)3CN)2(N(CH3)2)* + 12.5 H2(g), in eV", "methods_and_checks": ["Plane-wave PAW DFT. rev-vdW-DF2 made the structures and vibrations, from starts that learned potentials proposed, and r²SCAN+rVV10, optB88-vdW and RPBE are single points on those structures. optB88-vdW is close kin to rev-vdW-DF2, so their agreement shows little, and RPBE has no dispersion, so it binds large fragments too weakly. A star marks what is adsorbed. Each fragment is alone in its cell on a clean face, where a film that grows is crowded and rough. Energies are electronic, with no zero-point energy unless they say so. Against 9 binding energies of H, O and small molecules on Ru, Rh and Ir, derived from measurements, the mean absolute error was 0.33 eV (29% of the mean size) in rev-vdW-DF2, 0.49 (43%) in r²SCAN+rVV10, 0.33 (29%) in optB88-vdW and 0.29 (25%) in RPBE. In rev-vdW-DF2, all of them were too strong. RPBE's error is mostly that of NH₃ and two alkanes, which it binds too weakly or not at all. In rev-vdW-DF2, 7 differences between them of over 0.2 eV (0.61 on average) were 25% off, and 100% had the right sign. So rev-vdW-DF2 missed our pass mark (0.2 eV and 25%, with differences under 50% off and 85% right in sign). Trends between faces are barely tested. No measured case had a halogen, a precursor or a large ligand, or was on Mo or a compound. In all 26 whole reactions that were checked against tabulated enthalpies (of metal halides, carbonyls and RuO₄), all four methods put the way from the gaseous precursor to the film too far uphill, by a mean 1.6 to 1.9 eV a molecule (47% to 57% of the mean size). Their spread doesn't show this error, and how it's shared among the steps is unknown."], "members": [{"member": "Mo(110)", "rev-vdW-DF2": 4.25, "r²SCAN+rVV10": 4.91, "optB88-vdW": 3.99, "RPBE": 9.59}, {"member": "Mo(111)", "rev-vdW-DF2": 3.44, "r²SCAN+rVV10": 4.05, "optB88-vdW": 3.11, "RPBE": 8.29}, {"member": "Mo(321)", "rev-vdW-DF2": 3.32, "r²SCAN+rVV10": 3.93, "optB88-vdW": 3.01, "RPBE": 8.47}, {"member": "Mo₃Si(110)", "rev-vdW-DF2": 5.68, "r²SCAN+rVV10": 6.59, "optB88-vdW": 5.31, "RPBE": 10.01}, {"member": "Mo₅Si₃(110)", "rev-vdW-DF2": 6.3, "r²SCAN+rVV10": 7.29, "optB88-vdW": 5.92, "RPBE": 10.96}, {"member": "β-Mo₂N(001)", "note": "It had the program's warning on its electronic state: density in vacuum.", "rev-vdW-DF2": 4.14, "r²SCAN+rVV10": 4.76, "optB88-vdW": 3.72, "RPBE": 9.37}], "agreement": {"margin": 0.05, "all methods but RPBE": {"on_each_member's_sign": {"agree": 6, "disagree": 0}, "on_each_pair's_order": {"agree": 15, "disagree": 0}}, "all methods": {"on_each_member's_sign": {"agree": 6, "disagree": 0}, "on_each_pair's_order": {"agree": 14, "disagree": 1}}, "r²SCAN+rVV10 against rev-vdW-DF2": {"on_each_member's_sign": {"agree": 6, "disagree": 0}, "on_each_pair's_order": {"agree": 15, "disagree": 0}, "mean_difference": 0.733, "mean_absolute_difference_as_percent_of_the_mean_size": 16.2, "mean_absolute_difference_in_changes_between_members_as_percent_of_their_mean_size": 13.1}, "optB88-vdW against rev-vdW-DF2": {"on_each_member's_sign": {"agree": 6, "disagree": 0}, "on_each_pair's_order": {"agree": 15, "disagree": 0}, "mean_difference": -0.345, "mean_absolute_difference_as_percent_of_the_mean_size": 7.6, "mean_absolute_difference_in_changes_between_members_as_percent_of_their_mean_size": 4.8}, "RPBE against rev-vdW-DF2": {"on_each_member's_sign": {"agree": 6, "disagree": 0}, "on_each_pair's_order": {"agree": 14, "disagree": 1}, "mean_difference": 4.93, "mean_absolute_difference_as_percent_of_the_mean_size": 109.0, "mean_absolute_difference_in_changes_between_members_as_percent_of_their_mean_size": 32.5}}}]}